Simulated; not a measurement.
{"formula": "Se2Cl2", "space_group": "P2_1/c", "property": "refractive index and optical absorption", "method": {"name": "r²SCAN+rVV10 by independent particles, moved to HSE06's gap, without excitons, local fields, phonons or spin–orbit coupling", "program": "dft", "known_error": "In our tests on three crystals of molecules or rare-gas atoms the refractive index was 6 to 9% too high, partly because their relaxed cells are denser than the measured ones."}, "notes": ["Local fields, which are strong in a molecule or a molecular ion, would lower the index most along its bonds, and can halve the birefringence.", "The onsets rest on HSE06's gap, which is too narrow in such crystals, and leave out excitons, which lower a real edge and so take back much of that error, or reverse it. In our two tests, that gap lay 0.3 and 0.4 eV above the measured edge of absorption.", "Coordinates of k are in the reciprocal axes of the conventional cell.", "The remaining notes are on the crystal's structure and ground state.", "In a crystal of molecules, the gap in r²SCAN+rVV10 was typically 35 to 45% narrower than by G₀W₀ in our tests."], "values": {"refractive_index_at_long_wavelengths": 2.16, "electronic_permittivity": 4.65, "refractive_index_at_589_nm": 2.29, "refractive_index_at_589_nm_by_polarisation": {"along b": 2.11, "at 23° from c": 2.12, "at 29° from a": 2.6}, "birefringence_at_long_wavelengths": 0.39, "birefringence_at_589_nm": 0.494, "abbe_number": 10, "onset_of_direct_absorption_at_1_per_μm_eV": 3.12, "onset_above_band_gap_eV": 0.07, "onset_of_direct_absorption_at_10_per_μm_eV": 3.36, "direct_absorption_at_589_nm_per_μm": 0, "efficiency_of_an_ideal_solar_cell_0.5_μm_thick_by_direct_absorption_percent": 3.2}, "structure": {"cell": {"a": 7.07, "b": 13.672, "c": 4.781, "beta": 95.64}, "sites": [["Se", "4e", 0.0996, 0.1418, 0.4204], ["Se", "4e", 0.2963, 0.0477, 0.6937], ["Cl", "4e", 0.169, 0.6461, 0.8629], ["Cl", "4e", 0.4474, 0.1498, 0.0121]], "relaxed_in": "r²SCAN+rVV10", "starting_structure": "a measured one from the Crystallography Open Database"}, "ground_state": {"method": "r²SCAN+rVV10", "program": "dft", "energy_above_hull_meV_per_atom": 41, "magnetic_order": "none"}, "notes_on_the_results": {"notes": ["Every transition is moved up by 0.80 eV, which makes the least direct gap 3.10 eV, as in HSE06. The band gap in HSE06 is 3.05 eV, and without phonons nothing is absorbed between the two.", "The transition across r²SCAN+rVV10's least direct gap, at a point near k = (0.06, 0, −0.46), is weak: its Kane energy 2|p|²/m is 0.15 eV, as a mean over polarisations. That is summed over the 2 transitions within about 0.03 eV of the lowest. The first transition at that point whose mean Kane energy is 1 eV or more lies 2.26 eV higher.", "Some polarisation reaches 1 per μm at 3.11 eV, and at 3.28 eV all of them do, a spread of 0.17 eV. The first polarisation lies along b and the last at 19° from c, 90° apart.", "Up to 10 eV, the mean ε₂, smoothed by 0.1 eV, has peaks of 5.7 at 3.8 eV, 8.2 at 6.4 eV and 5.5 at 8.8 eV.", "Sunlight (AM1.5G) offers 1.6 mA/cm² above the band gap of 3.05 eV, of which a film 500 nm thick on a mirror, with no reflection at its front, absorbs 1.3. With only the radiative loss of a perfect absorber with that gap, a film's efficiency would be 3.2%."]}, "run_times": {"this_property": ["HSE06 single point with band energies (16 atoms, 20 k-points, bands at 9 k-points): 35 s on 16 vCPUs (AMD EPYC).", "r²SCAN+rVV10 single point with independent-particle optics (16 atoms, 36 k-points, 174 bands, k·p interpolation between the k-points): 89 s on 4 vCPUs (AMD EPYC).", "r²SCAN+rVV10 single point with independent-particle optics (16 atoms, 36 k-points, 1 k-point for the optics, 30 empty bands): 45 s on 4 vCPUs (AMD EPYC).", "Together these used 18 vCPU-minutes."]}}